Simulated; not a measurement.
{"formula": "Ta2VCr3", "space_group": "R-3m", "property": "relaxed structure and formation energy", "method": {"name": "r²SCAN", "program": "dft", "known_error": "On alloys and other crystals with few anions or none in our tests, it missed measured formation enthalpies by 0.05 eV per atom and volumes by 1.5% on average. Its competing phases and elements may have used any of our builds. Put on one zero, their energies agreed within 0.13 meV per atom in nine of ten, but about one magnetic run in fifty ended in another state."}, "notes": ["A learned potential took the relaxation's first steps, and DFT finished it. No distortion of lower symmetry was looked for, except any that an order of spins or orbitals brings, so the crystal may be unstable against one.", "The values with spin–orbit coupling rest on a further run, with no atom moved. All the others leave it out.", "The hull is built from a list of measured and predicted phases of these elements, in the same method. Most of those were relaxed by a learned potential and then loosely by DFT, which in a few left the potential's cell as it was.", "In our tests the cohesive energies of 22 transition metals missed by 0.4 eV per atom on average, and a compound carries its elements' errors in proportion.", "The states at the Fermi level are averaged over about 0.1 eV.", "The formation energy is relative to bcc Ta, bcc V and antiferromagnetic bcc Cr.", "Our list of phases has no other structure of this formula, so none was compared.", "r²SCAN puts the magnetic metals Cr, Fe and Co too low in energy beside many of their compounds, so one that has been made can seem unstable, most of all where that element is among its competing phases. In our tests, the formation energies of CoSb, Co₂P, Zr₂Co, HfCo₂, FeGe, FeSi and Cr₃Si lay about 0.1 to 0.2 eV per atom above measured ones, but those of Pt's alloys with Cr or Fe (CrPt₃, FePt, FePt₃ and Fe₃Pt) lay about as far below."], "values": {"formation_energy_eV_per_atom": -0.032, "energy_above_hull_meV_per_atom": 21, "cohesive_energy_eV_per_atom": 5.21, "band_gap_eV": 0.0, "states_at_fermi_level_per_eV_per_atom": 0.56, "unenhanced_sommerfeld_coefficient_mJ_per_K2_per_mol_of_atoms": 1.32, "density_g_per_cm3": 11.28, "volume_Å3_per_atom": 13.95, "magnetic_order": "none", "formation_energy_with_spin_orbit_eV_per_atom": -0.036, "band_gap_with_spin_orbit_eV": 0.0, "states_at_fermi_level_with_spin_orbit_per_eV_per_atom": 0.57, "dimensions_of_bonding": 3, "is_polar": false, "nearest_neighbours_Å": {"Cr–Cr": 2.44, "V–Cr": 2.47, "Ta–V": 2.87}, "neighbours": {"Ta": "3 V at 2.87 Å, 9 Cr (6 at 2.87 and 3 at 2.91 Å) and 4 Ta at 3.01 Å", "V": "6 Cr at 2.47 Å and 6 Ta at 2.87 Å [icosahedron]", "Cr": "4 Cr at 2.44 Å, 2 V at 2.47 Å and 6 Ta (4 at 2.87 and 2 at 2.91 Å) [icosahedron]"}, "lowest_mixture_of_other_formulas": [{"formula": "TaVCr", "space_group": "Imma", "share_of_atoms": 0.5, "formation_energy_eV_per_atom": -0.102, "structure_is_by_analogy": true}, {"formula": "Cr", "share_of_atoms": 0.333}, {"formula": "Ta", "space_group": "P-42_1m", "share_of_atoms": 0.167, "formation_energy_eV_per_atom": -0.01, "lies_below_the_elements_reference": true, "structure_is_from": "the Materials Project"}], "energy_above_that_mixture_meV_per_atom": 21}, "structure": {"cell": {"a": 4.89, "c": 12.13}, "sites": [["Ta", "6c", 0, 0, 0.376], ["V", "3a", 0, 0, 0], ["Cr", "9d", 0.5, 0, 0.5]], "relaxed_in": "r²SCAN", "before_relaxation": {"source": "a calculated one from the Alexandria database", "space_group": "R-3m", "cell": {"a": 4.923, "c": 12.185}, "sites": [["Ta", "6c", 0, 0, 0.3759], ["V", "3a", 0, 0, 0], ["Cr", "9d", 0.5, 0, 0.5]]}}, "notes_on_the_results": {"notes": ["The relaxed crystal is itself among the listed phases, one from Alexandria.", "No lower state came from starting with parallel or opposed spins."]}, "run_times": {"relaxation_and_ground_state": ["The learned potential PET-OMat, first guess at the structure, which DFT may not use (6 atoms): 10 s on 4 vCPUs (Intel Xeon).", "r²SCAN single point, 15 runs: from 6 s (6 atoms, 7×7×7 k-mesh, light settings) to 39 s (12 atoms, 196 k-points, spin-polarised, light settings) on 4 vCPUs, summing to 4.0 min.", "r²SCAN single point, 7 runs (12 atoms, spin-polarised, light settings): from 12 s (196 k-points) to 33 s (256 k-points) on 16 vCPUs (AMD EPYC), summing to 2.8 min.", "r²SCAN relaxation (6 atoms, 432 k-points, 4 steps): 13 s on 4 vCPUs (Intel Xeon).", "r²SCAN relaxation, 2 runs (12 atoms, 242 k-points, spin-polarised, 7 steps): 44 to 51 s each on 16 vCPUs (AMD EPYC).", "r²SCAN single point with band energies (6 atoms, 8×8×8 k-mesh, bands at 278 k-points): 13 s on 4 vCPUs (AMD EPYC).", "r²SCAN single point with density of states (6 atoms, 6×6×6 k-mesh, 12×12×12 k-mesh for the density of states): 13 s on 4 vCPUs (AMD EPYC).", "r²SCAN+SOC single point with density of states (6 atoms, 6×6×6 k-mesh, 12×12×12 k-mesh for the density of states): 11 s on 16 vCPUs (AMD EPYC).", "Together these used 93 vCPU-minutes."]}}